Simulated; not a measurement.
{"material": "amorphous W₇₀C₃₀", "nominal_atomic_percent": {"C": 30, "W": 70}, "how_its_cells_were_made": "The learned potential PET-MAD-S 1.6 cooled 6 melts of about 100 atoms (starting temperature 4500 K) at 120 K/ps, with its pressure corrected to DFT's, to 45% of their starting temperature, and then to 300 K in a few ps. VASP, in r²SCAN at one k-point, without spin, then relaxed each glass's atoms and volume at 0 K. So fast a quench leaves more disorder than a real glass has, and the composition may really crystallise or unmix.", "cell": "Number 3 of 6. One cell's values scatter about the glass's.", "atoms_in_the_cell": {"C": 30, "W": 70}, "structure": {"method": "A learned potential's quench, relaxed in r²SCAN by VASP.", "cubic_cell_side_angstrom": 10.946, "positions_angstrom": {"C": [[3.97, 2.57, 6.79], [8.08, 10.89, 2.79], [7.13, 5.49, 0.29], [10.93, 10.52, 8.74], [9.91, 2.12, 10.48], [0.98, 9.93, 0.82], [9.32, 4.71, 8.51], [1.6, 4.34, 1.51], [7.26, 1.02, 5.44], [6.66, 3.81, 7.49], [3.74, 7.57, 10.87], [9.71, 2.05, 5.6], [4.6, 5.68, 5.05], [6.98, 7.01, 4.21], [2.1, 4.17, 9.17], [4.24, 3.49, 1.67], [5.15, 6.04, 8.67], [7.32, 0.78, 10.74], [9.97, 5.75, 0.5], [6.48, 8.47, 1.34], [3.83, 10.54, 1.84], [7.68, 6.7, 7.21], [6.25, 9.2, 6.19], [1.19, 7.26, 3.69], [0.32, 7.16, 6.5], [6.86, 3.87, 4.36], [4.76, 2.43, 9.96], [9.02, 2.81, 2.89], [2.86, 0.24, 9.22], [2.65, 10.22, 5.66]], "W": [[1.44, 7.83, 8.39], [2.17, 3.46, 3.25], [5.76, 7.28, 10.49], [10.34, 4.49, 2.31], [7.27, 5.39, 8.81], [9.04, 0.56, 9.3], [8.94, 4.14, 10.67], [8.2, 9.81, 0.53], [7.32, 10.81, 7.17], [10.5, 9.24, 10.31], [2.81, 3.13, 10.9], [3.17, 4.21, 5.68], [7.98, 8.22, 5.81], [5.98, 10.6, 1.8], [6.13, 6.48, 2.3], [10.21, 9.07, 7.18], [3.72, 9.93, 3.87], [9.05, 10.89, 4.84], [1.36, 5.36, 7.55], [6.07, 2.22, 0.84], [8.75, 6.23, 3.72], [4.31, 8.35, 1.7], [6.24, 10.24, 9.64], [5.96, 7.81, 7.79], [3.84, 6.56, 6.89], [0.96, 5.24, 10.78], [10.13, 6.53, 9.38], [3.17, 6.54, 3.71], [0.57, 3.24, 5.95], [8.35, 7.13, 0.59], [8.81, 1.53, 1.22], [1.13, 0.66, 10.25], [10.26, 10.3, 2.22], [8.86, 3.81, 4.76], [7.12, 1.84, 3.46], [4.4, 9.8, 6.67], [5.02, 4.17, 3.53], [6.54, 5.35, 5.86], [10.82, 1.93, 3.66], [0.56, 5.55, 4.59], [9.59, 5.95, 6.66], [7.56, 4.22, 2.11], [5.2, 7.79, 4.82], [3.46, 5.5, 1.35], [10.41, 8.29, 4.46], [1.72, 7.88, 0.16], [5.96, 2.55, 5.96], [0.83, 10.57, 4.7], [1.86, 10.54, 7.56], [8.19, 8.33, 8.98], [3.94, 0.56, 0.0], [3.26, 6.07, 9.52], [4.71, 3.95, 8.28], [5.43, 4.47, 10.87], [6.27, 10.38, 4.45], [1.92, 0.68, 2.11], [4.33, 1.59, 2.91], [6.75, 2.14, 9.06], [8.7, 3.07, 7.37], [10.53, 0.87, 7.06], [0.45, 2.54, 0.94], [10.9, 3.28, 9.01], [10.62, 7.21, 1.91], [3.05, 1.37, 5.31], [7.92, 8.71, 3.04], [3.74, 9.14, 9.22], [2.12, 2.36, 7.9], [1.69, 8.9, 2.6], [4.57, 0.96, 8.15], [1.97, 8.18, 5.67]]}}, "density": {"method": "The volume that VASP's r²SCAN gave after the learned potential's quench.", "known_error": "Against 31 measured amorphous metals it was 3% high on average, and its root-mean-square error in a change was 9%.", "g_per_cm3": 16.7}, "resistivity": {"method": "Calculated by the Kubo–Greenwood formula, in r²SCAN without spin, by our plane-wave PAW DFT code, at 500 eV on a shifted 3×3×3 mesh. The formula's delta function is broadened to a half-width of 0.1 eV at 1/e of its height. The conductivity is averaged over the axes. The structure is VASP's relaxed one, with no thermal motion, so the temperature enters only by the Fermi function. Spin–orbit coupling, localisation beyond the cell, and a real sample's impurities, voids and surfaces are left out.", "known_error": "It narrowly missed our bar on 93 measured amorphous metals with under 40% of Mn, Fe and Co. It was about 10% low on average, and the root-mean-square error of the logarithm was 26% (32% among films), against 53% for one constant. By a split made afterwards, the 71 that are based on transition metals give 21% against 28%, with 83% of clearly different pairs in the right order, where our bar is 85%. All ten that measure over 300 µΩ cm came out at 0.4 to 0.7 of that. Only one of the 93 held nitrogen, and none was a boride or phosphide of an early transition metal.", "at_300_k_microohm_cm": 138.0, "at_other_broadenings_microohm_cm": {"0.05 eV": 153.0, "0.2 eV": 147.0, "0.4 eV": 143.0}, "notes_on_the_results": {"cautions": ["Among the checked alloys that were calculated at 100 to 200 µΩ cm, one constant did as well as this method (22%), so a small difference from another such alloy may not be real."]}}, "density_of_states": {"method": "Our sums over the same levels, in r²SCAN without spin, by our plane-wave PAW DFT code, each broadened by exp(−x²/s²) with s = 0.15 eV, and counting both spins.", "known_error": "It wasn't checked against measurements. A measured Sommerfeld coefficient is larger than the bare one, by the electrons' coupling to vibrations and spins.", "at_the_fermi_level_per_ev_and_atom": 0.46}, "run_times": ["r²SCAN ground state and Kubo–Greenwood sums in our DFT code (100 atoms): 139 s on 16 vCPUs (AMD EPYC)."]}